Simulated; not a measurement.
{"formula": "Co2PdTa4Se12", "space_group": "C2/m", "property": "electric field gradients and quadrupole couplings", "method": {"name": "r²SCAN+rVV10", "program": "dft", "known_error": "In our tests on 74 crystals, 83 quadrupole couplings of various elements lay typically 10% from the measured ones, and within 25% four times in five, though small ones can be far off."}, "notes": ["The gradients are for atoms at rest. Vzz is the tensor's principal value of largest size. A coupling is the size of eQVzz/h, for the isotope's tabulated quadrupole moment Q (Stone, IAEA, INDC(NDS)-0833, 2021). A site's number counts its element's sites in the structure's order.", "Spin–orbit coupling is left out, which can move the gradients at and beside Ta. In our tests it moved some heavy elements' by next to nothing, and Bi's in Bi₂Se₃ by over half."], "caution": "Some of these results are doubtful; see the notes after them.", "values": {"sites": {"Co": {"Vzz_1e21_V_per_m2": -6.25, "asymmetry": 0.33, "Vzz_axis": "at 23° to its shortest bond (to Se)", "isotope": "59Co", "quadrupole_coupling_size_MHz": 63.5, "highest_NQR_line_MHz": 13.4}, "Pd": {"Vzz_1e21_V_per_m2": null}, "Ta1": {"Vzz_1e21_V_per_m2": -11.6, "asymmetry": 0.68, "isotope": "181Ta", "quadrupole_coupling_size_MHz": 891, "highest_NQR_line_MHz": 181}, "Ta2": {"Vzz_1e21_V_per_m2": -19.7, "asymmetry": 0.98, "isotope": "181Ta", "quadrupole_coupling_size_MHz": 1512, "highest_NQR_line_MHz": 291}, "Se1": {"Vzz_1e21_V_per_m2": 13.8, "asymmetry": 0.05}, "Se2": {"Vzz_1e21_V_per_m2": -6.15, "asymmetry": 0.66}, "Se3": {"Vzz_1e21_V_per_m2": 13.9, "asymmetry": 0.47}, "Se4": {"Vzz_1e21_V_per_m2": -18.3, "asymmetry": 0.31}, "Se5": {"Vzz_1e21_V_per_m2": 14.2, "asymmetry": 0.43}, "Se6": {"Vzz_1e21_V_per_m2": 8.85, "asymmetry": 0.76}}}, "structure": {"cell": {"a": 13.116, "b": 3.411, "c": 19.249, "beta": 109.3}, "sites": [["Co", "4i", 0.2317, 0, 0.2838], ["Pd", "2a", 0, 0, 0], ["Ta", "4i", 0.2543, 0, 0.5942], ["Ta", "4i", 0.3744, 0, 0.8489], ["Se", "4i", 0.0324, 0, 0.8821], ["Se", "4i", 0.1312, 0, 0.4505], ["Se", "4i", 0.1928, 0, 0.0742], ["Se", "4i", 0.1834, 0, 0.7631], ["Se", "4i", 0.3813, 0, 0.3942], ["Se", "4i", 0.399, 0, 0.719]], "relaxed_in": "r²SCAN+rVV10", "starting_structure": "a calculated one from the Materials Project"}, "ground_state": {"method": "r²SCAN+rVV10", "program": "dft", "energy_above_hull_meV_per_atom": 0, "magnetic_order": "none"}, "notes_on_the_results": {"notes": ["In 10²¹ V/m², Vzz comes out as −2.45 (asymmetry 0.79) at Pd. That isn't given as a value, since it's what is left of large parts that cancel, on which our codes have disagreed.", "By Löwdin's projections, Co's d orbitals hold 7.90 electrons, and dxy + dx²−y² − (dxz + dyz)/2 − dz² is −0.23, with z along the axis of Vzz. These counts move charge from anions to cations, so they compare only between sites with like neighbours, and to about 0.03 electron. A positive imbalance makes Vzz more positive, but uneven p orbitals, which aren't counted, often outweigh it.", "At Ta1, Ta2, Se1, Se2, Se3, Se4, Se5 and Se6, a coarser mesh of k-points may change the gradient by up to a quarter, or by 0.04 × 10²¹ V/m² where it is small.", "Where the asymmetry is near 1, Vzz's sign and axis say little.", "The remaining notes are on the crystal's structure and ground state.", "The ground state's bands, in r²SCAN+rVV10, touch or overlap only slightly, and that functional can close a real gap."]}, "run_times": {"this_property": ["r²SCAN+rVV10 single point with electric field gradients, 2 runs (19 atoms): 27 s (216 k-points) and 62 s (480 k-points) on 16 vCPUs (AMD EPYC).", "r²SCAN+rVV10 single point (19 atoms, 216 k-points): 44 s on 16 vCPUs (AMD EPYC).", "Together these used 35 vCPU-minutes."]}}